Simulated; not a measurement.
{"formula": "La2CoAl4Ge2", "space_group": "I4/mmm", "property": "relaxed structure and formation energy", "method": {"name": "r²SCAN", "program": "dft", "known_error": "On alloys and other crystals with few anions or none in our tests, it missed measured formation enthalpies by 0.05 eV per atom and volumes by 1.5% on average. Its competing phases and elements may have used one too. Put on one zero, their energies agreed within 0.13 meV per atom in nine of ten, but about one magnetic run in fifty ended in another state."}, "notes": ["A learned potential took the relaxation's first steps, and DFT finished it. No distortion of lower symmetry was looked for, except any that an order of spins or orbitals brings, so the crystal may be unstable against one.", "The hull is built from a list of measured and predicted phases of these elements, in the same method. Most of those were relaxed by a learned potential and then loosely by DFT, which in a few left the potential's cell as it was.", "In our tests the cohesive energies of 22 transition metals missed by 0.4 eV per atom on average, and a compound carries its elements' errors in proportion.", "The states at the Fermi level are averaged over about 0.1 eV.", "The formation energy is relative to double hcp La, ferromagnetic fcc Co (lower in r²SCAN than its usual form), fcc Al and diamond Ge.", "Our list of phases has no other structure of this formula, so none was compared.", "r²SCAN puts the magnetic metals Cr, Fe and Co too low in energy beside many of their compounds, so one that has been made can seem unstable, most of all where that element is among its competing phases. In our tests, the formation energies of CoSb, Co₂P, Zr₂Co, HfCo₂, FeGe, FeSi and Cr₃Si lay about 0.1 to 0.2 eV per atom above measured ones, but those of Pt's alloys with Cr or Fe (CrPt₃, FePt, FePt₃ and Fe₃Pt) lay about as far below."], "caution": "Some of these results are doubtful; see the notes after them.", "structure": {"cell": {"a": 4.222, "c": 20.309}, "sites": [["La", "4e", 0, 0, 0.1833], ["Co", "2a", 0, 0, 0], ["Al", "8g", 0, 0.5, 0.0623], ["Ge", "4e", 0, 0, 0.3484]], "relaxed_in": "r²SCAN", "before_relaxation": {"source": "a guess, made by putting other elements into another crystal's structure, and relaxing or resizing it with learned potentials", "space_group": "I4/mmm", "cell": {"a": 4.228, "c": 20.129}, "sites": [["La", "4e", 0, 0, 0.1824], ["Co", "2a", 0, 0, 0], ["Al", "8g", 0, 0.5, 0.0627], ["Ge", "4e", 0, 0, 0.3474]]}}, "values": {"formation_energy_eV_per_atom": -0.648, "energy_above_hull_meV_per_atom": 33, "cohesive_energy_eV_per_atom": 4.5, "band_gap_eV": 0.0, "states_at_fermi_level_per_eV_per_atom": 0.27, "unenhanced_sommerfeld_coefficient_mJ_per_K2_per_mol_of_atoms": 0.63, "density_g_per_cm3": 5.41, "volume_Å3_per_atom": 20.11, "magnetic_order": "ferromagnetic", "kind_of_order_is_decided_in_this_method": false, "net_moment_μB_per_formula_unit": 0.89, "dimensions_of_bonding": 3, "is_polar": false, "nearest_neighbours_Å": {"Co–Al": 2.46, "Al–Ge": 2.78, "La–Ge": 3.05}, "neighbours": {"La": "5 Ge (4 at 3.05 and 1 at 3.35 Å), 4 Al at 3.24 Å, 1 Co at 3.72 Å and 4 La at 4.03 Å", "Co": "8 Al at 2.46 Å [cube]", "Al": "2 Co at 2.46 Å, 5 Al (1 at 2.53 and 4 at 2.99 Å), 2 Ge at 2.78 Å and 2 La at 3.24 Å", "Ge": "4 Al at 2.78 Å and 5 La (4 at 3.05 and 1 at 3.35 Å)"}, "lowest_mixture_of_other_formulas": [{"formula": "LaAlGe", "space_group": "I4_1md", "share_of_atoms": 0.667, "formation_energy_eV_per_atom": -0.803, "structure_is_from": "the Materials Project"}, {"formula": "Co2Al5", "space_group": "P6_3/mmc", "share_of_atoms": 0.259, "formation_energy_eV_per_atom": -0.408, "structure_is_from": "the Materials Project"}, {"formula": "CoAl", "space_group": "Pm-3m", "share_of_atoms": 0.074, "formation_energy_eV_per_atom": -0.537, "structure_is_from": "the Materials Project"}], "energy_above_that_mixture_meV_per_atom": 33}, "notes_on_the_results": {"notes": ["The relaxed crystal is itself among the listed phases, one built by analogy with a form of Gd₂CoAl₄Ge₂.", "The magnetic order is undecided, since a rougher run with opposed spins, which are slight within the atomic spheres, ended near or below parallel spins and wasn't followed up. DFT often gives a metal weak moments that the real one lacks, so this one's may not be real.", "Its electrons could fill whole bands, but these overlap the next by at least 1.36 eV."]}, "run_times": {"relaxation_and_ground_state": ["The learned potential PET-OMat, first guess at the structure, which DFT may not use (9 atoms): 9 s on 4 vCPUs (AMD EPYC).", "r²SCAN single point, 9 runs: from 8 s (9 atoms, 243 k-points, light settings) to 45 s (18 atoms, 100 k-points, spin-polarised, light settings) on 4 vCPUs (AMD EPYC), summing to 3.0 min.", "r²SCAN single point, 3 runs (spin-polarised): from 13 s (9 atoms, 576 k-points) to 24 s (18 atoms, 100 k-points, light settings) on 16 vCPUs (AMD EPYC), summing to 55 s.", "r²SCAN relaxation (9 atoms, 243 k-points, spin-polarised, 6 steps): 15 s on 16 vCPUs (AMD EPYC).", "r²SCAN relaxation (9 atoms, 243 k-points, 6 steps): 18 s on 4 vCPUs (AMD EPYC).", "r²SCAN single point with band energies (9 atoms, 576 k-points, bands at 119 k-points, spin-polarised): 21 s on 16 vCPUs (AMD EPYC).", "Together these used 38 vCPU-minutes."]}}